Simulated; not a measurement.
{"formula": "VAuGa", "space_group": "P4/nmm", "property": "magnetic ordering temperature, exchange couplings and magnons", "method": {"name": "r²SCAN linear response, with a classical Monte Carlo", "program": "The DFT code and UppASD 6.0.2"}, "notes": ["The spins are turned slightly, with all the electrons free to relax, and the energy is mapped on E = −Σ J e·e over pairs of unit vectors, so a positive J favours parallel spins.", "The model leaves out anisotropy, which can hold a collinear order against a small gain.", "The Curie–Weiss temperature is much rougher than an ordering temperature, and can have the wrong sign where couplings compete.", "A coupling's neighbours are the number of such pairs that an atom of its first site has, on average.", "The values leave out spin–orbit coupling."], "caution": "Some of these results are doubtful; see the notes after them.", "values": {"neel_temperature_K": null, "mean_field_temperature_K": null, "curie_weiss_temperature_K": -1210, "model_keeps_the_order": false, "magnon_bandwidth_meV": null, "mean_spins_with_what_they_induce_μB": {"V": 1.5}, "chief_couplings": [{"pair": "V–V", "distance_Å": 2.57, "neighbours": 4, "spins": "opposed", "J_meV": -73.6}, {"pair": "V–V", "distance_Å": 3.21, "neighbours": 4, "spins": "parallel", "J_meV": -4.6}, {"pair": "V–V", "distance_Å": 4.54, "neighbours": 4, "spins": "parallel", "J_meV": 2.4}, {"pair": "V–V", "distance_Å": 5.21, "neighbours": 8, "spins": "opposed", "J_meV": -2.7}, {"pair": "V–V", "distance_Å": 6.42, "neighbours": 4, "spins": "parallel", "J_meV": -6.1}, {"pair": "V–V", "distance_Å": 7.18, "neighbours": 8, "spins": "parallel", "J_meV": 3.8}, {"pair": "V–V", "distance_Å": 9.08, "neighbours": 4, "spins": "parallel", "J_meV": -4.4}, {"pair": "V–V", "distance_Å": 11.41, "neighbours": 8, "spins": "opposed", "J_meV": 1.3}, {"pair": "V–V", "distance_Å": 11.41, "neighbours": 4, "spins": "opposed", "J_meV": -0.7}, {"pair": "V–V", "distance_Å": 11.41, "neighbours": 8, "spins": "opposed", "J_meV": 0.0}]}, "structure": {"origin_choice": 2, "cell": {"a": 3.209, "c": 9.017}, "sites": [["V", "2c", 0.25, 0.25, 0.0664], ["Au", "2c", 0.25, 0.25, 0.3876], ["Ga", "2c", 0.25, 0.25, 0.7721]], "relaxed_in": "r²SCAN", "starting_structure": "a calculated one from the Alexandria database"}, "ground_state": {"method": "r²SCAN", "program": "dft", "energy_above_hull_meV_per_atom": 40, "magnetic_order": "antiferromagnetic"}, "notes_on_the_results": {"notes": ["The state that began with all its spins parallel has lost its moments, and lies 29 meV per spin above this order in r²SCAN, which is far less than parallel spins do in the model. So its spins don't follow the model, and none of these values can be relied on.", "In this calculation it is a metal.", "All of one atom's couplings add up to: V +273 meV. In such a sum each counts as positive where it favours this order. The model fades them out between 12 and 24 Å, and each sum is of the faded ones, though the chief couplings are given whole. In the model, parallel spins lie 293 meV per spin above this order, with the structure held.", "Cooled in UppASD, the model ends in a spiral or canted state, 1.9 meV per spin below this order. That gain is 1.4% of the cooled state's energy. In that state the V–V pairs at 2.57 Å that are opposed in this order have a mean cosine of −0.96, and the V–V pairs at 11.41 Å that are opposed in this order have a mean cosine of +0.19.", "In a classical Monte Carlo (UppASD) the cooled state orders at 161 K, against 1070 K in mean field. Since that state isn't the collinear order that was calculated, neither of its temperatures is given as a value. Couplings from small turns may not hold so far from the calculated order, so they suggest only that turning some spins would lower it. In one direction its order has next to no stiffness, since its layers or chains are hardly coupled or since couplings cancel, and a lone layer or chain of such spins never quite orders. So the Monte Carlo's figure is only an estimate: the temperature at which the order spreads across the finite sample that was simulated, or across one of its layers. Whether and where the real crystal orders would depend on its anisotropy and on quantum fluctuations, which are left out.", "The response is on a k-mesh of 972 points, with a smearing of 0.1 eV.", "A metal's distant couplings converge slowly. In our test on 142 metals of up to 16 atoms, by the force theorem, a k-mesh 1.5 times as fine, with the couplings faded out by 36 Å, changed the mean-field temperature by a median 1%. It changed those stiffnesses and magnon speeds that we would give as values by a median 3%, and one in ten by over 14%, and it reversed the order's stability against small turns in 9 of the metals.", "The remaining notes are on the crystal's structure and ground state.", "Only some starts reach its moments, and DFT often gives such a metal moments that the real one lacks, so this one's may not be real.", "Against the structure on which the magnetic orders were first compared, the lowest one's relaxation strains the crystal by up to 1.2%."]}, "run_times": {"this_property": ["r²SCAN single point (6 atoms, 144 k-points, spin-polarised, light settings): 9 s on 4 vCPUs (AMD EPYC).", "r²SCAN single point with exchange couplings (6 atoms, 972 k-points, spin-polarised): 14 min on 8 vCPUs (Intel Xeon).", "UppASD, classical Heisenberg Monte Carlo temperature scan with the model's ground state (2 spins and 1,228 couplings per cell, supercells of some thousands of spins): 13 min on 4 vCPUs (AMD EPYC).", "UppASD, classical Heisenberg Monte Carlo temperature scan with the model's ground state, repeated with runs 16 times as long (2 spins and 1,228 couplings per cell, supercells of some thousands of spins): 62 min on 16 vCPUs (Intel Xeon).", "Together these used 19 vCPU-hours."]}}